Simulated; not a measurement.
{"series": "Knocking atoms off bare monoclinic HfO₂(-111), then modified (O replaced by 2 Br: 4 in the cell, or 3.1 per nm²), along the normal", "what_changes": "the kicked atoms", "about": "These values are gathered from the members' own records, and the series may have further members that aren't given here. A pair of members is compared in the methods that have both. The methods disagree on it if two put it in opposite orders, each by more than any stated margin, and it's otherwise too close to tell if one is within that margin. Signs are counted likewise. A percentage is null where the mean size is within the margin. Agreement between methods doesn't show that they're right.", "quantities": [{"quantity": "the least kick that takes it off, in eV", "methods_and_checks": ["Molecular dynamics in r²SCAN in VASP, on few k-points, with each threshold found to within 3%. Where surfaces are compared, each has one site, chosen for its few bonds to the host, and beside a foreign atom if any is. It needn't be the easiest site. A group's atoms all get the same velocity, and the threshold for a recoil of just one of them could be quite different. A sample was searched again in other functionals. Three thresholds in r²SCAN were checked against electron-beam damage. A threshold's largest part is the energy to free an atom, which was checked by 24 elements' cohesive energies, without zero-point or spin–orbit terms. In r²SCAN those are a mean of 0.36 eV (6%) off, and the differences between elements 0.51 eV (25%), of which 94% have the right sign. The three thresholds meet the marks that were set beforehand, and those differences miss theirs, of 20%. Neither check has a surface of this sort, so it's unchecked."], "members": [{"member": "Br from atom 109, with 1 bond to Hf", "note": "Its own record lists doubts.", "r²SCAN": 4.82}, {"member": "Hf from atom 90, with 6 bonds to Br and O", "note": "HfO₂ leaves. It probably has to squeeze past another atom. Its own record lists doubts.", "r²SCAN": 24.2}, {"member": "Hf from atom 96, with 7 bonds to Br and O", "note": "HfBr₂O leaves. Its own record lists doubts.", "r²SCAN": 17.4}, {"member": "HfBr from atom 97, with 6 bonds to Br, Hf and O", "note": "HfBrO₂ leaves. It probably has to squeeze past another atom. Its own record lists doubts.", "r²SCAN": 26.4}, {"member": "HfBr₂ from atom 97, with 7 bonds to Hf and O", "note": "HfBr₃O leaves. Its own record lists doubts.", "r²SCAN": 30.0}]}, {"quantity": "the frozen removal energy, in eV", "methods_and_checks": ["In VASP, on few k-points. The energy to take the kicked atoms far away with every atom frozen, theirs and the slab's, as single points on the r²SCAN structure. The slab and the free atoms are each neutral, and each the lowest that a few starting spins led to. The other methods start from r²SCAN's electronic states, and only rVV10 has long-range dispersion. Nothing relaxes, so it's more than a desorption energy. It can't be measured."], "members": [{"member": "Br from atom 109, with 1 bond to Hf", "note": "Its own record lists doubts.", "r²SCAN": 4.93, "r²SCAN+rVV10": 5.09, "PBEsol": 4.84, "RPBE": 4.31, "HSE06": 4.82}, {"member": "Hf from atom 90, with 6 bonds to Br and O", "note": "Its own record lists doubts.", "r²SCAN": 23.23, "r²SCAN+rVV10": 23.59, "PBEsol": 23.13, "RPBE": 20.7, "HSE06": 23.46}, {"member": "Hf from atom 96, with 7 bonds to Br and O", "note": "Its own record lists doubts.", "r²SCAN": 23.29, "r²SCAN+rVV10": 23.64, "PBEsol": 23.21, "RPBE": 20.78, "HSE06": 23.46}, {"member": "HfBr from atom 97, with 6 bonds to Br, Hf and O", "note": "Its own record lists doubts.", "r²SCAN": 19.39, "r²SCAN+rVV10": 19.91, "PBEsol": 19.12, "RPBE": 16.61, "HSE06": 19.34}, {"member": "HfBr₂ from atom 97, with 7 bonds to Hf and O", "note": "Its own record lists doubts.", "r²SCAN": 19.05, "r²SCAN+rVV10": 19.78, "PBEsol": 18.7, "RPBE": 15.91, "HSE06": 19.01}], "agreement": {"margin": 0.1, "all methods": {"on_each_member's_sign": {"agree": 5, "disagree": 0}, "on_each_pair's_order": {"agree": 9, "disagree": 0, "too_close_to_tell": 1}}, "r²SCAN+rVV10 against r²SCAN": {"on_each_member's_sign": {"agree": 5, "disagree": 0}, "on_each_pair's_order": {"agree": 9, "disagree": 0, "too_close_to_tell": 1}, "mean_difference": 0.424, "mean_absolute_difference_as_percent_of_the_mean_size": 2.4, "mean_absolute_difference_in_changes_between_members_as_percent_of_their_mean_size": 3.2}, "PBEsol against r²SCAN": {"on_each_member's_sign": {"agree": 5, "disagree": 0}, "on_each_pair's_order": {"agree": 9, "disagree": 0, "too_close_to_tell": 1}, "mean_difference": -0.178, "mean_absolute_difference_as_percent_of_the_mean_size": 1.0, "mean_absolute_difference_in_changes_between_members_as_percent_of_their_mean_size": 1.8}, "RPBE against r²SCAN": {"on_each_member's_sign": {"agree": 5, "disagree": 0}, "on_each_pair's_order": {"agree": 9, "disagree": 0, "too_close_to_tell": 1}, "mean_difference": -2.32, "mean_absolute_difference_as_percent_of_the_mean_size": 12.9, "mean_absolute_difference_in_changes_between_members_as_percent_of_their_mean_size": 13.0}, "HSE06 against r²SCAN": {"on_each_member's_sign": {"agree": 5, "disagree": 0}, "on_each_pair's_order": {"agree": 9, "disagree": 0, "too_close_to_tell": 1}, "mean_difference": 0.04, "mean_absolute_difference_as_percent_of_the_mean_size": 0.7, "mean_absolute_difference_in_changes_between_members_as_percent_of_their_mean_size": 2.2}}}]}